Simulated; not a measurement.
{"formula": "CaZnSbF", "space_group": "P4/nmm", "property": "surface energy and band edges", "of": {"face": "(1 0 2)", "termination": "ZnF, with Sb at 0.38 Å beneath it as cut"}, "method": {"name": "r²SCAN on a slab, with HSE06 for the band edges that are marked so", "program": "dft", "known_error": "In our tests on ten faces, ionisation energies were on average 0.4 eV off in HSE06 and 0.8 in r²SCAN, and up to 1.1 and 1.7 too low (MgO), and seven faces' affinities 0.3 and 0.4 eV off on average, and up to 0.9 and 1.2; the surface energy is untested."}, "notes": ["The band edges are the crystal's own, and leave out the face's states in the gap.", "The cut breaks 7.7 Ca–Sb (3.39 Å), 3.9 Ca–F (2.39 Å) and 3.9 Zn–Sb (2.71 Å) bonds per nm², besides 3.9 Zn–Zn (2.94 Å) contacts, for the two new faces together.", "The slab is bare and stoichiometric. A learned potential (PET-OMat) chose its cut and starting positions, from which r²SCAN relaxed it, with its middle held. A reconstruction may have been missed.", "The remaining notes are on the crystal's structure and ground state.", "With spin–orbit coupling a gap in r²SCAN is usually too narrow, so it needn't be nearer the real one than the gap without."], "caution": "The crystal's structure or ground state is in some doubt; see the notes after the results.", "structure": {"origin_choice": 2, "cell": {"a": 4.162, "c": 9.204}, "sites": [["Ca", "2c", 0.25, 0.25, 0.3717], ["Zn", "2a", 0.75, 0.25, 0], ["Sb", "2c", 0.25, 0.25, 0.812], ["F", "2b", 0.75, 0.25, 0.5]], "relaxed_in": "r²SCAN", "starting_structure": "a calculated one from the Alexandria database", "slab": {"atoms": 48, "thickness_A": 18.5, "surface_cell": {"a": 4.16, "b": 12.41, "gamma": 90.0}}}, "values": {"surface_energy_J_per_m2": 0.41, "ionisation_energy_eV": 3.76, "electron_affinity_eV": 3.22, "ionisation_energy_hse06_eV": 3.88, "electron_affinity_hse06_eV": 2.96, "gap_at_face_eV": 0.17, "filled_surface_states_above_valence_top_eV": 0.37, "tensile_surface_stress_averaged_over_directions_N_per_m": 0.9, "outer_atoms_move_out_from_slab_middle_A": {"Zn": -0.27, "F": -0.21}}, "ground_state": {"method": "r²SCAN", "program": "dft", "energy_above_hull_meV_per_atom": 44, "magnetic_order": "none"}, "notes_on_the_results": {"notes": ["The values leave out spin–orbit coupling, which takes the crystal's gap from 0.54 to 0.37 eV, and can move both band edges.", "The remaining notes are on the crystal's structure and ground state.", "Without spin–orbit coupling, a narrow gap in r²SCAN of a compound of Sb, Te, Hg or Tl can be too wide as well as too narrow."]}, "run_times": {"this_property": ["The learned potential PET-OMat, first guess at the structure, which DFT may not use (8 atoms): 8 s on 4 vCPUs (Intel Xeon).", "The learned potential PET-OMat, screening and relaxations of candidate slabs, 3 runs (at most 128 atoms): from 40 s (1 face) to 3.8 min (12 faces) on 16 vCPUs (AMD EPYC), summing to 5.2 min.", "r²SCAN relaxation in a fixed cell, 8 runs (cell with vacuum): from 13 s (24 atoms, 18 k-points, 6 steps) to 47 s (40 atoms, 18 k-points, 6 steps) on 16 vCPUs, summing to 4.4 min.", "r²SCAN single point, 8 runs (cell with vacuum): from 9 s (24 atoms, 21 k-points) to 49 s (40 atoms, 21 k-points) on 16 vCPUs, summing to 3.1 min.", "r²SCAN single point, 7 runs: from 12 s (8 atoms, 189 k-points) to 49 s (32 atoms, 8 k-points, cell with vacuum) on 4 vCPUs (Intel Xeon), summing to 2.9 min.", "r²SCAN single point with band energies, 4 runs (bands at 21 k-points, cell with vacuum): from 61 s (40 atoms, 21 k-points) to 1.7 min (40 atoms, 28 k-points) on 16 vCPUs (Intel Xeon), summing to 4.8 min.", "r²SCAN single point with band energies, 2 runs (8 atoms, bands at 1 k-point): 6 s (147 k-points) and 7 s (128 k-points) on 4 vCPUs (Intel Xeon).", "HSE06 single point with band energies (8 atoms, 147 k-points, bands at 1 k-point): 29 s on 16 vCPUs (Intel Xeon).", "HSE06 single point, 4 runs (8 k-points, cell with vacuum): from 30 s (24 atoms) to 3.1 min (32 atoms) on 16 vCPUs, summing to 6.2 min.", "Together these used 6.7 vCPU-hours.", "These runs were for 4 cuts of its faces together."]}}